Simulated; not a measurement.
{"formula": "NH4CaBr3", "space_group": "Pnma", "property": "effective masses", "method": {"name": "r²SCAN+rVV10 without spin–orbit coupling or phonons, as the bare bands' conductivity masses, averaged over each edge's carriers at 300 K", "program": "The DFT code and BoltzTraP2 26.3.1", "known_error": "In our tests against HSE06 with spin–orbit coupling, r²SCAN's mean masses were 8% off for the electrons of 12 semiconductors and 13% off for the holes of nine, which were mostly too light."}, "notes": ["A carrier's mass is the harmonic mean over directions.", "The distance to the next band is the least at one k-point, among the states within 0.1 eV of the edge.", "The remaining notes are on the crystal's structure and ground state.", "The gap in r²SCAN+rVV10 is typically 20 to 30% too narrow, by our tests."], "values": {"electron_mass_mₑ": 0.39, "electron_masses_by_direction_mₑ": {"along b": 0.36, "along a": 0.4, "along c": 0.41}, "electron_density_of_states_mass_mₑ": 0.38, "effective_density_of_conduction_states_at_300_K_per_cm3": 5.8e+18, "conduction_bottom_at": "Γ", "distance_to_the_next_conduction_band_eV": 0.05, "hole_mass_mₑ": 1.6, "hole_masses_by_direction_mₑ": {"along a": 0.94, "along b": 1.8, "along c": 4.4}, "hole_density_of_states_mass_mₑ": 1.6, "effective_density_of_valence_states_at_300_K_per_cm3": 5.1e+19, "valence_top_at": "Γ", "distance_to_the_next_valence_band_eV": 0.0}, "structure": {"cell": {"a": 9.617, "b": 4.318, "c": 15.563}, "sites": [["Ca", "4c", 0.1682, 0.25, 0.0584], ["N", "4c", 0.4404, 0.25, 0.8221], ["H", "4c", 0.0289, 0.25, 0.7145], ["H", "4c", 0.4678, 0.25, 0.8858], ["H", "8d", 0.1188, 0.5587, 0.3071], ["Br", "4c", 0.0225, 0.25, 0.8948], ["Br", "4c", 0.1618, 0.25, 0.4942], ["Br", "4c", 0.2832, 0.25, 0.2248]], "relaxed_in": "r²SCAN+rVV10", "starting_structure": "a calculated one from the Alexandria database"}, "ground_state": {"method": "r²SCAN+rVV10", "program": "dft", "energy_above_hull_meV_per_atom": 0, "magnetic_order": "none"}, "run_times": {"this_property": ["r²SCAN+rVV10 single point with band energies, 6 runs (36 atoms, 16 k-points): from 13 s (bands at 24 k-points) to 71 s (bands at 320 k-points) on 16 vCPUs, summing to 3.5 min.", "BoltzTraP2, band interpolation and Boltzmann transport (36 atoms, 14 bands, 275 irreducible k-points): 7 s on 4 vCPUs (Intel Xeon).", "Together these used 56 vCPU-minutes."]}}